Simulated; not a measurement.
{"formula": "Zr2RhGe", "space_group": "Pmc2_1", "property": "electric field gradients and quadrupole couplings", "method": {"name": "r²SCAN", "program": "dft", "known_error": "In our tests on 74 crystals, 83 quadrupole couplings of various elements lay typically 10% from the measured ones, and within 25% four times in five, though small ones can be far off."}, "notes": ["The gradients are for atoms at rest. Vzz is the tensor's principal value of largest size. A coupling is the size of eQVzz/h, for the isotope's tabulated quadrupole moment Q (Stone, IAEA, INDC(NDS)-0833, 2021). A site's number counts its element's sites in the structure's order."], "caution": "Some of these results are doubtful; see the notes after them.", "structure": {"cell": {"a": 4.011, "b": 5.458, "c": 6.86}, "sites": [["Zr", "2a", 0, 0.1248, 0], ["Zr", "2b", 0.5, 0.3908, 0.3525], ["Rh", "2a", 0, 0.4007, 0.623], ["Ge", "2b", 0.5, 0.1038, 0.7184]], "relaxed_in": "r²SCAN", "starting_structure": "a calculated one from the Open Quantum Materials Database"}, "values": {"sites": {"Zr1": {"Vzz_1e21_V_per_m2": -4.21, "asymmetry": 0.97, "isotope": "91Zr", "quadrupole_coupling_size_MHz": 17.9, "highest_NQR_line_MHz": 4.77}, "Zr2": {"Vzz_1e21_V_per_m2": -3.37, "asymmetry": 0.64, "isotope": "91Zr", "quadrupole_coupling_size_MHz": 14.3, "highest_NQR_line_MHz": 4.03}, "Rh": {"Vzz_1e21_V_per_m2": 5.56, "asymmetry": 0.56}, "Ge": {"Vzz_1e21_V_per_m2": 1.94, "asymmetry": 0.45, "Vzz_axis": "towards a neighbouring Zr", "isotope": "73Ge", "quadrupole_coupling_size_MHz": 9.21, "highest_NQR_line_MHz": 1.51}}}, "ground_state": {"method": "r²SCAN", "program": "dft", "energy_above_hull_meV_per_atom": 45, "magnetic_order": "none"}, "notes_on_the_results": {"notes": ["By Löwdin's projections, Ge's p orbital along the axis of Vzz holds 1.07 electrons, and the two across it 1.11 each on average. These counts move charge from anions to cations, so they compare only between sites with like neighbours, and to about 0.03 electron. In our tests an imbalance of under 0.2 electron followed the gradient poorly.", "At Zr1, Zr2 and Rh, a coarser mesh of k-points may change the gradient by up to a quarter, or by 0.04 × 10²¹ V/m² where it is small.", "Where the asymmetry is near 1, Vzz's sign and axis say little."]}, "run_times": {"this_property": ["r²SCAN single point with electric field gradients, 2 runs (8 atoms): 18 s (1,232 k-points) and 34 s (2,640 k-points) on 16 vCPUs (AMD EPYC).", "r²SCAN single point (8 atoms, 600 k-points): 52 s on 4 vCPUs (AMD EPYC).", "Together these used 17 vCPU-minutes."]}}